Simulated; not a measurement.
{"formula": "Na3PaPu2N6", "space_group": "C2/m", "property": "band gap", "method": {"name": "HSE06, without phonons or spin–orbit coupling", "program": "dft", "known_error": "We have no test on such magnets, and in our tests on four magnetic dioxides of actinides HSE06 missed the measured gap by 0.3 eV on average."}, "notes": ["Whether the gap is direct is judged in the zone of the magnetic cell, which is twice as large as the crystal's primitive cell and folds its bands.", "HSE06 with spin–orbit coupling isn't set up here for magnets.", "The remaining notes are on the crystal's structure and ground state.", "Few compounds of Pa have been made, so a missing competing phase is likelier than usual.", "A partly filled 5f shell has several states in r²SCAN, and a calculation can end in one that is up to 0.1 eV per atom above the lowest, with another gap and another ranking of the magnetic orders.", "r²SCAN puts the filled 5f levels of plutonium too high and the empty ones too low, so the real gap may be much wider than r²SCAN's.", "r²SCAN can choose the wrong magnetic order, or give one to a crystal that really has none."], "caution": "The crystal's structure or ground state is in some doubt; see the notes after the results.", "values": {"band_gap_eV": 1.37, "gap_type": "direct", "least_direct_gap_eV": 1.37, "band_gap_with_spin_orbit_eV": null}, "structure": {"cell": {"a": 15.289, "b": 3.485, "c": 6.893, "beta": 101.91}, "sites": [["Na", "2a", 0, 0, 0], ["Na", "4i", 0.3315, 0, 0.6672], ["Pa", "2c", 0, 0, 0.5], ["Pu", "4i", 0.3322, 0, 0.1646], ["N", "4i", 0.1551, 0, 0.6252], ["N", "4i", 0.1806, 0, 0.0447], ["N", "4i", 0.4856, 0, 0.2847]], "relaxed_in": "r²SCAN", "starting_structure": "a calculated one from the Alexandria database"}, "ground_state": {"method": "r²SCAN", "program": "dft", "energy_above_hull_meV_per_atom": 12, "band_gap_eV": 0.1, "band_gap_with_spin_orbit_eV": 0.0, "magnetic_order": "antiferromagnetic", "kind_of_order_is_decided_in_this_method": false}, "notes_on_the_results": {"notes": ["Spin–orbit coupling, which is left out, splits the 5f bands of protactinium and plutonium, and may change this gap markedly.", "The remaining notes are on the crystal's structure and ground state.", "The ground state's moments on plutonium are the spins alone, without the orbital moments that spin–orbit coupling brings. The real moments on plutonium, and their order, may be quite different, or they may vanish.", "The magnetic order is undecided, since the lowest states are too close to rank with confidence."]}, "run_times": {"this_property": ["HSE06 single point with band energies (24 atoms, 18 k-points, bands at 11 k-points, spin-polarised): 25 min on 16 vCPUs (Intel Xeon).", "PBEsol+U single point, 2 runs (24 atoms, 15 k-points, spin-polarised): 52 s to 6.0 min each on 4 vCPUs (Intel Xeon).", "PBEsol+U search for the lowest filling of the orbitals (24 atoms, 15 k-points, spin-polarised, light settings): 3.4 min on 4 vCPUs (Intel Xeon).", "HSE06 single point with band energies, with its SCF unconverged, 2 runs (24 atoms, 18 k-points, bands at 11 k-points, spin-polarised): 3.2 to 6.1 min each on 16 vCPUs (Intel Xeon).", "Together these used 9.9 vCPU-hours."]}}